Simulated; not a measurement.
{"material": "amorphous SiO₂/largely crystalline HfO₂ with an oxide layer of 50% Eu and 50% Zr", "family": "dipole layers between amorphous silica and largely crystalline hafnia", "design": {"dopant": "Zr", "codopant": "Eu", "share": 50}, "added_cations_1e14_per_cm2": {"Eu": 3.63, "Zr": 3.63}, "method": "Learned potentials made this structure. NEP89 quenched the two films, and PET-MAD relaxed them, and then, with every mass set to 25 u, melted the middle of the stack at 5000 K, held it at 3200 K for 4.5 ps, cooled it to 1400 K in 9 ps and then to 100 K, and relaxed it. r²SCAN in VASP at 420 eV (PAW, Γ point, dipole correction) then relaxed it for up to 12 steps, towards 0.12 eV/Å. Atoms tagged 0 stayed where the potentials put them, and those tagged 2 moved as one body. A threshold shift is the vacuum step of a blank, which is the same stack with a layer of HfO₂, less this stack's. The learned potential is poor for open 4f shells, so it melted Y in place of Eu, and only the DFT relaxation tells the two apart. There Eu is trivalent, with its 4f electrons held in the core, so their levels are left out of the gap. Our DFT code has no PAW file of Eu, Gd or Yb with 4f in the core, so VASP calculated these cells. The undoped ones are our DFT code's.", "check_against_measurements": "This method missed its check: for six elements, differences between mean shifts were 0.32 V off, where 0.25 was allowed and predicting no change gives 0.44. That supports a large change's direction, and not its size. The other quantities are unchecked. No measured shift was compared for Eu. No measured shift was compared for Zr.", "limits": "There is no silicon channel, gate metal or fixed charge, and the layer was put at the interface by hand. The potentials have no explicit long-range electrostatics. PET-MAD's energies favour large dipoles more than r²SCAN's do, so it probably exaggerates differences between layers. The slab's free faces can set its gap. The melt's height is fixed by an assumed volume for each oxide, which the added thickness mostly repeats.", "note": "This is one small glass. Its step scatters from glass to glass by 0.6 to 1.2 V, depending on the layer, so only the mean of many is a prediction. A state's shares are of its weight inside VASP's PAW spheres, and another division would give other shares.", "zero_of_the_shifts": "The blank only adds HfO₂ to HfO₂, which should shift nothing, yet its vacuum step lies 0.26 ± 0.05 V from that of the stack with no layer, for an unknown cause. So the zero of these shifts is unsure by about that much, and those from the blank were mostly more negative than the measured ones.", "threshold_shift_of_all_cells_V": {"mean": -0.274, "standard_error": 0.07, "cells": 127, "mean_from_the_stack_with_no_layer": -0.013}, "r2SCAN": {"vacuum_step_hafnia_less_silica_eV": 0.964, "slab_gap_eV": 4.157, "highest_filled_state_shares": {"Si": 0.0, "O": 0.91, "Hf": 0.09, "Eu": 0.0, "Zr": 0.0}, "lowest_empty_state_shares": {"Si": 0.02, "O": 0.16, "Hf": 0.19, "Eu": 0.23, "Zr": 0.41}, "threshold_shift_V": -1.36, "largest_force_left_eV_per_angstrom": 0.117, "dopants": {"Eu": {"effective_coordination_number": 5.92, "oxygen_bond_angstrom": 2.341, "share_of_its_oxygens_on_Si": 0.35, "share_of_its_oxygens_on_Hf": 0.7}, "Zr": {"effective_coordination_number": 5.12, "oxygen_bond_angstrom": 2.068, "share_of_its_oxygens_on_Si": 0.32, "share_of_its_oxygens_on_Hf": 0.63}}, "Si_O_Si_bridges": 43, "oxygens_on_one_Si": 10, "O_O_bonds": 0}, "structure_from_the_learned_potentials": {"cell_angstrom": [10.5, 10.5, 30.0], "elements": "Si O O Si Si Si Si O O Si Si O Si O O O O O O Si O O Si O O O O Si O Si O Si O O O O O O Si O O O Si O Si O Si Si O Si O Si Si O O Si O O O O O O O Si O Si O O O O O O O O O O Hf O O O O O O Hf Hf O Hf Hf Hf Hf O Hf O O Hf Hf Hf O O O O O O Hf Hf O O O O O O O Hf O O Hf O O O O O Hf O Hf O O O O O O O Hf O Hf O Hf Hf O O O Hf O Hf Hf O O Eu O O O Zr O Zr O Zr O Eu Zr O O O O Eu O O Eu", "tags": "1110011111001010100011011001101010001010101110000111001010011011011101011112112112111111121112112111212211211121221112212111221212211211211122111111111111111111111111", "positions_angstrom": [[10.019, 10.497, 14.114], [4.725, 4.279, 10.578], [0.888, 7.545, 10.732], [3.596, 3.694, 6.544], [5.059, 10.08, 8.364], [7.549, 2.087, 11.817], [2.223, 7.409, 11.604], [8.93, 1.335, 11.656], [10.137, 5.655, 12.047], [3.603, 9.249, 13.259], [6.963, 6.134, 8.132], [6.933, 4.547, 8.422], [10.314, 0.69, 11.215], [4.485, 0.013, 5.154], [6.487, 9.45, 15.794], [4.47, 0.942, 7.668], [0.849, 1.938, 11.088], [0.477, 1.61, 7.811], [4.698, 9.013, 7.216], [1.615, 8.083, 7.003], [3.34, 6.479, 10.906], [10.064, 5.849, 9.309], [4.222, 6.594, 6.497], [1.872, 6.646, 13.05], [7.58, 3.382, 10.791], [10.227, 4.294, 7.153], [6.672, 10.283, 8.531], [5.605, 10.11, 11.3], [7.93, 3.831, 17.868], [5.058, 1.201, 6.151], [7.332, 2.746, 13.261], [3.952, 9.093, 5.752], [10.184, 0.009, 9.729], [4.401, 7.62, 5.216], [2.312, 8.982, 5.794], [0.42, 6.954, 6.931], [1.063, 4.29, 13.852], [8.428, 6.353, 7.429], [4.389, 3.112, 9.486], [5.656, 6.439, 7.239], [0.136, 10.301, 12.579], [4.059, 3.789, 8.092], [1.838, 2.995, 10.424], [3.2, 2.182, 10.044], [7.118, 3.198, 9.254], [4.502, 2.638, 5.7], [7.608, 0.792, 7.632], [0.862, 3.185, 7.628], [8.03, 2.126, 8.503], [7.176, 7.289, 11.086], [4.411, 7.987, 13.913], [10.063, 6.62, 10.725], [9.959, 5.845, 7.67], [2.048, 3.235, 6.528], [8.773, 7.558, 10.942], [10.395, 0.1, 8.065], [6.726, 6.88, 9.577], [1.39, 3.783, 9.055], [3.802, 5.15, 5.896], [4.694, 9.884, 9.943], [4.741, 10.252, 12.67], [8.996, 0.065, 7.203], [1.282, 5.525, 17.758], [3.662, 5.02, 11.538], [0.916, 9.347, 7.804], [0.52, 5.726, 13.408], [5.755, 2.345, 9.314], [6.516, 8.741, 11.558], [6.688, 1.162, 6.316], [2.277, 4.153, 11.472], [2.917, 7.122, 7.412], [6.883, 6.344, 12.39], [1.13, 8.115, 20.499], [9.266, 5.974, 17.558], [9.15, 10.11, 20.104], [6.775, 0.298, 24.846], [7.195, 5.642, 16.792], [2.578, 9.795, 14.299], [8.704, 6.074, 23.206], [9.715, 5.604, 20.007], [10.274, 3.242, 16.77], [9.969, 4.034, 22.465], [2.241, 7.72, 16.163], [10.185, 0.792, 18.798], [8.724, 7.456, 19.122], [10.407, 6.422, 14.719], [3.125, 0.832, 19.2], [5.511, 6.174, 20.144], [0.222, 2.375, 21.544], [5.302, 5.874, 23.716], [8.879, 0.705, 17.274], [5.66, 2.402, 21.763], [3.412, 10.012, 20.811], [3.615, 9.466, 23.674], [6.941, 10.236, 20.042], [10.358, 5.995, 21.903], [7.641, 7.652, 22.5], [3.818, 2.132, 20.791], [7.083, 6.368, 18.821], [3.875, 2.542, 18.174], [6.687, 4.876, 24.69], [9.961, 8.467, 17.736], [0.407, 7.575, 22.97], [5.535, 9.917, 23.656], [2.995, 8.246, 19.922], [6.725, 8.336, 20.768], [7.448, 2.741, 22.756], [6.34, 6.084, 21.994], [4.54, 7.437, 18.811], [1.608, 3.734, 19.703], [2.026, 2.537, 22.591], [9.177, 7.648, 21.106], [2.779, 0.609, 22.418], [6.1, 7.945, 23.826], [8.49, 9.935, 14.301], [8.417, 9.363, 16.407], [3.906, 7.41, 21.529], [6.42, 0.33, 22.039], [4.66, 4.161, 22.693], [5.202, 0.082, 19.067], [3.548, 6.606, 24.218], [2.966, 4.13, 21.56], [2.364, 1.55, 15.362], [2.168, 10.013, 16.235], [8.583, 9.332, 23.117], [9.927, 0.866, 22.561], [2.87, 9.432, 18.247], [8.939, 2.461, 24.795], [7.716, 4.458, 15.221], [1.875, 5.7, 22.184], [4.495, 1.352, 23.242], [10.146, 4.33, 18.546], [7.428, 9.037, 18.297], [8.217, 0.99, 23.677], [7.997, 7.379, 15.908], [10.29, 9.3, 21.821], [8.341, 4.117, 23.891], [9.768, 2.538, 19.673], [1.25, 0.872, 20.453], [5.865, 4.088, 20.333], [2.498, 7.733, 22.974], [1.493, 9.664, 22.722], [6.216, 3.084, 18.585], [3.015, 4.44, 18.248], [6.856, 1.801, 20.053], [1.421, 0.86, 17.792], [3.541, 6.152, 14.874], [10.069, 1.605, 14.544], [6.474, 0.956, 11.361], [4.294, 5.156, 13.008], [1.054, 2.948, 15.294], [6.204, 2.042, 16.79], [6.294, 4.509, 13.731], [5.256, 4.767, 17.695], [0.378, 7.021, 16.568], [5.066, 3.253, 14.568], [8.219, 2.412, 15.882], [4.262, 2.24, 16.056], [4.078, 0.218, 16.446], [3.618, 5.292, 19.973], [0.16, 9.686, 15.428], [2.806, 8.845, 11.898], [6.638, 8.06, 14.142], [2.856, 4.073, 16.154], [5.75, 6.102, 15.192], [5.189, 9.128, 17.503]]}, "structure_after_r2SCAN": {"cell_angstrom": [10.5, 10.5, 30.0], "elements": "Si O O Si Si Si Si O O Si Si O Si O O O O O O Si O O Si O O O O Si O Si O Si O O O O O O Si O O O Si O Si O Si Si O Si O Si Si O O Si O O O O O O O Si O Si O O O O O O O O O O Hf O O O O O O Hf Hf O Hf Hf Hf Hf O Hf O O Hf Hf Hf O O O O O O Hf Hf O O O O O O O Hf O O Hf O O O O O Hf O Hf O O O O O O O Hf O Hf O Hf Hf O O O Hf O Hf Hf O O Eu O O O Zr O Zr O Zr O Eu Zr O O O O Eu O O Eu", "tags": "1110011111001010100011011001101010001010101110000111001010011011011101011112112112111111121112112111212211211121221112212111221212211211211122111111111111111111111111", "positions_angstrom": [[9.913, 10.592, 13.99], [4.69, 4.337, 10.545], [0.834, 7.727, 10.59], [3.596, 3.694, 6.544], [5.059, 10.08, 8.364], [7.525, 2.161, 11.826], [2.174, 7.536, 11.452], [8.912, 1.434, 11.61], [10.078, 5.812, 11.932], [3.497, 9.378, 13.187], [6.963, 6.134, 8.132], [6.933, 4.547, 8.422], [10.266, 0.728, 11.17], [4.485, 0.013, 5.154], [6.355, 9.794, 15.615], [4.47, 0.942, 7.668], [0.833, 1.943, 11.043], [0.477, 1.61, 7.811], [4.698, 9.013, 7.216], [1.615, 8.083, 7.003], [3.187, 6.522, 10.701], [10.069, 5.877, 9.288], [4.222, 6.594, 6.497], [1.786, 6.831, 12.906], [7.555, 3.443, 10.783], [10.227, 4.294, 7.153], [6.672, 10.283, 8.531], [5.576, 10.2, 11.274], [7.744, 4.081, 17.695], [5.058, 1.201, 6.151], [7.27, 2.835, 13.255], [3.952, 9.093, 5.752], [10.133, 0.028, 9.7], [4.401, 7.62, 5.216], [2.312, 8.982, 5.794], [0.42, 6.954, 6.931], [0.973, 4.579, 13.838], [8.428, 6.353, 7.429], [4.386, 3.132, 9.493], [5.656, 6.439, 7.239], [0.054, 10.297, 12.486], [4.059, 3.789, 8.092], [1.836, 3.005, 10.428], [3.203, 2.195, 10.049], [7.118, 3.204, 9.252], [4.502, 2.638, 5.7], [7.608, 0.792, 7.632], [0.862, 3.185, 7.628], [8.03, 2.126, 8.503], [7.161, 7.393, 10.998], [4.258, 8.162, 13.943], [10.032, 6.771, 10.624], [9.959, 5.845, 7.67], [2.048, 3.235, 6.528], [8.738, 7.709, 10.785], [10.395, 0.1, 8.065], [6.68, 6.927, 9.524], [1.39, 3.783, 9.055], [3.802, 5.15, 5.896], [4.663, 9.948, 9.928], [4.734, 10.315, 12.652], [8.996, 0.065, 7.203], [1.081, 5.743, 17.505], [3.59, 5.127, 11.431], [0.916, 9.347, 7.804], [0.412, 5.975, 13.309], [5.75, 2.361, 9.312], [6.495, 8.835, 11.465], [6.688, 1.162, 6.316], [2.258, 4.177, 11.463], [2.917, 7.122, 7.412], [6.876, 6.434, 12.27], [0.823, 8.34, 20.253], [9.08, 6.196, 17.327], [8.901, 10.374, 19.889], [6.442, 0.522, 24.593], [7.022, 5.847, 16.615], [2.393, 9.994, 14.098], [8.372, 6.299, 22.952], [9.493, 5.832, 19.759], [10.083, 3.418, 16.587], [9.636, 4.258, 22.211], [2.092, 7.933, 15.998], [10.021, 1.019, 18.618], [8.552, 7.62, 18.881], [10.203, 6.761, 14.503], [2.94, 1.058, 18.971], [5.249, 6.364, 19.894], [-0.11, 2.602, 21.328], [4.97, 6.099, 23.462], [8.736, 0.911, 17.089], [5.344, 2.617, 21.518], [3.1, 10.24, 20.575], [3.283, 9.69, 23.42], [6.679, 10.439, 19.83], [10.026, 6.219, 21.682], [7.309, 7.877, 22.246], [3.511, 2.361, 20.56], [6.842, 6.643, 18.594], [3.72, 2.763, 17.993], [6.355, 5.1, 24.436], [9.775, 8.682, 17.584], [0.075, 7.8, 22.716], [5.202, 10.141, 23.402], [2.683, 8.479, 19.686], [6.355, 8.591, 20.575], [7.116, 2.965, 22.503], [6.012, 6.317, 21.75], [4.163, 7.55, 18.598], [1.324, 3.944, 19.434], [1.694, 2.762, 22.337], [8.845, 7.863, 20.866], [2.447, 0.834, 22.165], [5.768, 8.169, 23.572], [8.366, 10.087, 14.138], [8.227, 9.602, 16.289], [3.549, 7.628, 21.285], [6.088, 0.554, 21.785], [4.328, 4.386, 22.439], [4.931, 0.211, 18.863], [3.216, 6.83, 23.964], [2.642, 4.352, 21.374], [2.247, 1.731, 15.109], [2.005, 10.248, 16.05], [8.251, 9.556, 22.864], [9.595, 1.09, 22.308], [2.592, 9.656, 18.026], [8.607, 2.686, 24.542], [7.632, 4.702, 15.048], [1.543, 5.925, 21.93], [4.163, 1.576, 22.989], [9.896, 4.534, 18.3], [7.229, 9.26, 18.121], [7.885, 1.215, 23.423], [7.776, 7.637, 15.808], [9.951, 9.522, 21.609], [8.009, 4.342, 23.637], [9.502, 2.757, 19.44], [0.983, 1.142, 20.221], [5.664, 4.322, 20.109], [2.166, 7.958, 22.72], [1.161, 9.889, 22.468], [6.016, 3.336, 18.38], [2.724, 4.617, 18.106], [6.525, 1.994, 19.812], [1.246, 1.146, 17.545], [3.4, 6.211, 14.822], [10.002, 1.704, 14.361], [6.456, 1.032, 11.354], [4.237, 5.428, 12.856], [0.906, 3.103, 15.157], [6.021, 2.252, 16.626], [6.221, 4.727, 13.592], [5.096, 4.996, 17.448], [0.217, 7.299, 16.373], [4.921, 3.513, 14.409], [8.024, 2.562, 15.628], [4.1, 2.446, 15.879], [3.9, 0.425, 16.284], [3.405, 5.396, 19.788], [0.013, 9.787, 15.314], [2.853, 8.929, 11.753], [6.526, 8.314, 13.998], [2.67, 4.178, 16.027], [5.658, 6.276, 15.018], [4.974, 9.225, 17.271]]}, "run_times": ["melt and quench of 2 cells with the learned potential PET-MAD, 64 runs (166 atoms): 3,130 to 5,239 s each on 4 vCPUs (AMD EPYC, Intel Xeon).", "r²SCAN relaxation in VASP, 128 runs (166 atoms): 823 to 12,157 s each on 16 vCPUs (AMD EPYC, Intel Xeon).", "HSE06 single point in VASP, 4 runs (166 atoms): 1,653 to 2,322 s each on 16 vCPUs (AMD EPYC, Intel Xeon)."]}